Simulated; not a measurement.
{"formula": "Zr5Se8", "space_group": "Cm", "property": "electric field gradients and quadrupole couplings", "method": {"name": "r²SCAN+rVV10", "program": "dft", "known_error": "In our tests on 74 crystals, 83 quadrupole couplings of various elements lay typically 10% from the measured ones, and within 25% four times in five, though small ones can be far off."}, "notes": ["The gradients are for atoms at rest. Vzz is the tensor's principal value of largest size. A coupling is the size of eQVzz/h, for the isotope's tabulated quadrupole moment Q (Stone, IAEA, INDC(NDS)-0833, 2021). A site's number counts its element's sites in the structure's order."], "caution": "Some of these results are doubtful; see the notes after them.", "structure": {"cell": {"a": 25.493, "b": 3.732, "c": 6.46, "beta": 94.16}, "sites": [["Zr", "2a", 0, 0, 0], ["Zr", "2a", 0.1227, 0, 0.3792], ["Zr", "2a", 0.2575, 0, 0.7576], ["Zr", "2a", 0.5058, 0, 0.4963], ["Zr", "2a", 0.7567, 0, 0.2555], ["Se", "2a", 0.0707, 0, 0.7045], ["Se", "2a", 0.1909, 0, 0.0654], ["Se", "2a", 0.3185, 0, 0.4405], ["Se", "2a", 0.4383, 0, 0.1493], ["Se", "2a", 0.5709, 0, 0.1602], ["Se", "2a", 0.6898, 0, 0.575], ["Se", "2a", 0.8194, 0, 0.9407], ["Se", "2a", 0.9405, 0, 0.6397]], "relaxed_in": "r²SCAN+rVV10", "starting_structure": "a calculated one from the Alexandria database"}, "values": {"sites": {"Zr1": {"Vzz_1e21_V_per_m2": -2.27, "asymmetry": 0.17, "Vzz_axis": "towards a neighbouring Se", "isotope": "91Zr", "quadrupole_coupling_size_MHz": 9.67, "highest_NQR_line_MHz": 2.88}, "Zr2": {"Vzz_1e21_V_per_m2": -3.32, "asymmetry": 0.18, "Vzz_axis": "at 17° to its shortest bond (to Se)", "isotope": "91Zr", "quadrupole_coupling_size_MHz": 14.1, "highest_NQR_line_MHz": 4.22}, "Zr3": {"Vzz_1e21_V_per_m2": -2.86, "asymmetry": 0.15, "Vzz_axis": "at 31° to its shortest bond (to Se)", "isotope": "91Zr", "quadrupole_coupling_size_MHz": 12.2, "highest_NQR_line_MHz": 3.63}, "Zr4": {"Vzz_1e21_V_per_m2": -2.59, "asymmetry": 0.63, "Vzz_axis": "at 62° to its shortest bond (to Se)", "isotope": "91Zr", "quadrupole_coupling_size_MHz": 11.0, "highest_NQR_line_MHz": 3.1}, "Zr5": {"Vzz_1e21_V_per_m2": -2.7, "asymmetry": 0.35, "Vzz_axis": "at 47° to its shortest bond (to Se)", "isotope": "91Zr", "quadrupole_coupling_size_MHz": 11.5, "highest_NQR_line_MHz": 3.37}, "Se1": {"Vzz_1e21_V_per_m2": -3.16, "asymmetry": 0.48}, "Se2": {"Vzz_1e21_V_per_m2": 3.13, "asymmetry": 0.1}, "Se3": {"Vzz_1e21_V_per_m2": 2.45, "asymmetry": 0.18}, "Se4": {"Vzz_1e21_V_per_m2": -1.75, "asymmetry": 0.86}, "Se5": {"Vzz_1e21_V_per_m2": 1.83, "asymmetry": 0.47}, "Se6": {"Vzz_1e21_V_per_m2": -4.53, "asymmetry": 0.33}, "Se7": {"Vzz_1e21_V_per_m2": -0.89, "asymmetry": 0.84}, "Se8": {"Vzz_1e21_V_per_m2": -5.01, "asymmetry": 0.03}}}, "ground_state": {"method": "r²SCAN+rVV10", "program": "dft", "energy_above_hull_meV_per_atom": 78, "magnetic_order": "none"}, "notes_on_the_results": {"notes": ["At Se1, Se2, Se3, Se4, Se5, Se6, Se7 and Se8, a coarser mesh of k-points may change the gradient by up to a quarter, or by 0.04 × 10²¹ V/m² where it is small.", "Where the asymmetry is near 1, Vzz's sign and axis say little."]}, "run_times": {"this_property": ["r²SCAN+rVV10 single point with electric field gradients, 2 runs (13 atoms): 39 s (320 k-points) and 62 s (640 k-points) on 16 vCPUs (AMD EPYC)."]}}